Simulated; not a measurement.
{"formula": "KTl2Zn2F7", "space_group": "I4/mmm", "property": "phonon spectrum", "method": {"name": "harmonic phonons by finite displacements in r²SCAN", "program": "Our DFT code for the forces and phonopy 4.13 for the interpolation, with our own scripts for the force constants and sums", "known_error": "In our tests of r²SCAN, 11 of 136 crystals with a measured structure had an imaginary mode, and in 7 crystals whose lowest mode was at 20i to 73i cm⁻¹, VASP's lay within 9 cm⁻¹ of it."}, "notes": ["The LO–TO splitting is from Born charges and ε∞ found by perturbation theory in our DFT code with r²SCAN.", "The optical frequencies at Γ are without the shift of the longitudinal modes.", "The zone's boundary is listed only where a wave doubles the cell.", "The dispersion's lines are in the reciprocal axes of the conventional cell, and run from Γ up to the wave that doubles the primitive cell. A point with * is interpolated, which is least sure for the lowest branches, and can make a real mode imaginary. At ζ = 0 the longitudinal modes have their shift for that direction. On a superlattice under 10 Å across, a low mode with * can be off by half or more, as one was in our test of HfVGe. Here the interpolation may well make the lowest modes too soft.", "A negative frequency is an imaginary one.", "Wavevectors q are in the reciprocal axes of the conventional cell.", "The vibrations are calculated without spin–orbit coupling, which can shift them with such heavy atoms.", "The remaining notes are on the crystal's structure and ground state.", "Without spin–orbit coupling, the gap in r²SCAN of a halide of Tl or Pb is typically about 10% too narrow.", "With spin–orbit coupling a gap in r²SCAN is usually too narrow, so it needn't be nearer the real one than the gap without."], "caution": "Some of these results are doubtful; see the notes after them.", "structure": {"cell": {"a": 4.077, "c": 22.045}, "sites": [["K", "2a", 0, 0, 0], ["Tl", "4e", 0, 0, 0.1849], ["Zn", "4e", 0, 0, 0.4082], ["F", "2b", 0, 0, 0.5], ["F", "4e", 0, 0, 0.3178], ["F", "8g", 0, 0.5, 0.0901]], "relaxed_in": "r²SCAN", "starting_structure": "a calculated one, made by putting other elements into a structure from the Materials Project or the Crystallography Open Database and relaxing it with the learned potential PET-OMat"}, "values": {"has_imaginary_modes": null, "highest_frequency_cm-1": 513, "optical_frequencies_at_gamma_cm-1": [32, 32, 44, 44, 59, 67, 67, 78, 115, 115, 127, 127, 136, 136, 146, 152, 158, 158, 164, 170, 171, 171, 184, 184, 218, 274, 356, 375, 403, 403, 406, 406, 441], "highest_longitudinal_frequency_at_gamma_cm-1": 479, "frequencies_at_zone_boundary_cm-1": {"q = (0, 0, 1)": [-4, -4, 25, 25, 40, 44, 44, 52, 74, 74, 87, 111, 111, 131, 131, 134, 134, 152, 158, 158, 159, 164, 170, 171, 171, 184, 184, 278, 281, 357, 396, 403, 403, 406, 406, 478], "q = (1/2, 0, 1/2)": [32, 32, 41, 41, 59, 64, 77, 94, 102, 108, 112, 112, 123, 130, 150, 157, 163, 164, 167, 167, 168, 180, 185, 187, 224, 229, 248, 266, 271, 294, 319, 379, 400, 403, 445, 478], "q = (1/2, 1/2, 0)": [44, 44, 46, 47, 49, 51, 54, 57, 57, 61, 79, 88, 123, 124, 127, 130, 131, 134, 179, 181, 182, 213, 213, 230, 234, 234, 242, 260, 260, 268, 280, 281, 321, 379, 489, 513]}, "dispersion_cm-1": {"(ζ, 0, 0)": {"ζ = 0": [0, 0, 0, 32, 32, 44, 59, 62, 67, 67, 78, 115, 127, 127, 131, 136, 145, 146, 152, 158, 164, 165, 170, 171, 171, 184, 218, 274, 277, 356, 375, 403, 403, 406, 441, 444], "ζ = 1/2*": [31, 31, 41, 41, 59, 64, 78, 94, 102, 109, 112, 113, 123, 129, 149, 158, 163, 164, 167, 167, 168, 180, 185, 186, 225, 226, 252, 257, 279, 291, 320, 378, 400, 403, 445, 478], "ζ = 1": [-4, -4, 25, 25, 40, 44, 44, 52, 74, 74, 87, 111, 111, 131, 131, 134, 134, 152, 158, 158, 159, 164, 170, 171, 171, 184, 184, 278, 281, 357, 396, 403, 403, 406, 406, 478]}, "(ζ, ζ, 0)": {"ζ = 0": [0, 0, 0, 32, 32, 44, 59, 62, 67, 67, 78, 115, 127, 127, 131, 136, 145, 146, 152, 158, 164, 165, 170, 171, 171, 184, 218, 274, 277, 356, 375, 403, 403, 406, 441, 444], "ζ = 1/4*": [37, 39, 43, 43, 44, 57, 89, 89, 102, 104, 107, 117, 120, 122, 125, 126, 139, 152, 173, 177, 178, 182, 188, 190, 208, 229, 233, 246, 279, 301, 334, 354, 358, 385, 474, 496], "ζ = 1/2": [44, 44, 46, 47, 49, 51, 54, 57, 57, 61, 79, 88, 123, 124, 127, 130, 131, 134, 179, 181, 182, 213, 213, 230, 234, 234, 242, 260, 260, 268, 280, 281, 321, 379, 489, 513]}, "(0, 0, ζ)": {"ζ = 0": [0, 0, 0, 32, 32, 44, 44, 59, 67, 67, 100, 115, 115, 127, 127, 136, 136, 152, 153, 158, 158, 164, 170, 171, 171, 184, 184, 274, 282, 375, 380, 403, 403, 406, 406, 479], "ζ = 1/2*": [-2, -2, 24, 28, 28, 44, 44, 57, 71, 71, 94, 113, 113, 129, 129, 135, 135, 152, 156, 158, 158, 164, 170, 171, 171, 184, 184, 276, 282, 364, 391, 403, 403, 406, 406, 479], "ζ = 1": [-4, -4, 25, 25, 40, 44, 44, 52, 74, 74, 87, 111, 111, 131, 131, 134, 134, 152, 158, 158, 159, 164, 170, 171, 171, 184, 184, 278, 281, 357, 396, 403, 403, 406, 406, 478]}}, "density_of_states": {"bin_width_cm-1": 40, "percent_of_modes": [6, 14, 14, 17, 15, 8, 6, 4, 4, 6, 1, 3, 3], "percent_imaginary": "<0.1"}, "mean_frequency_cm-1": null, "zero_point_energy_meV_per_atom": null, "vibrational_entropy_J_per_K_mol_atoms": null, "isochoric_heat_capacity_J_per_K_mol_atoms": null}, "ground_state": {"method": "r²SCAN", "program": "our DFT code", "energy_above_hull_meV_per_atom": 0, "magnetic_order": "none"}, "notes_on_the_results": {"notes": ["The force constants are from frozen waves at 4 distinct wavevectors, on a superlattice that is at least 8 Å across. One more wave was calculated, where the interpolation was imaginary.", "It isn't settled whether any mode is imaginary. The lowest calculated mode is 4i cm⁻¹ at the zone-boundary point q = (0, 0, 1). That mode's stiffness is within the calculation's noise of zero. It has 33% of its kinetic energy on F, 32% on Tl and 26% on Zn, and moves the atoms mostly perpendicular to c. F moves furthest.", "The sums over the modes don't count as values, since they need every mode to be real, which is in doubt. With every imaginary mode taken as a real one of the same size, the sums over the zone give a mean frequency of 184 cm⁻¹, a zero-point energy of 34.2 meV per atom, and at 298 K an entropy of 35.0 and a heat capacity of 22.9 J/(K·mol of atoms)."]}, "run_times": {"this_property": ["Our DFT code, r²SCAN single point, 14 runs (12 atoms): from 16 s (147 k-points) to 35 s (72 k-points) on 4 vCPUs (Intel Xeon), summing to 5.5 min.", "Our DFT code, r²SCAN single point, 37 runs: from 5 s (24 atoms, 36 k-points) to 55 s (36 atoms, 49 k-points) on 16 vCPUs, summing to 13 min.", "Our DFT code, r²SCAN DFPT permittivity and Born charges with their ground state (12 atoms, 49 k-points, further k-points of its own for the field's response): 32 s on 4 vCPUs (Intel Xeon).", "phonopy, phonon spectrum and thermal properties from given force constants (12 atoms): 10 s on 4 vCPUs (Intel Xeon).", "phonopy, phonon density of states from given force constants (12 atoms): 5 s on 4 vCPUs (Intel Xeon).", "phonopy, phonon dispersion from given force constants (12 atoms): 2 s on 4 vCPUs (Intel Xeon).", "Together these used 3.9 vCPU-hours."]}}